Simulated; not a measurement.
{"formula": "Ca6Au5P", "space_group": "Immm", "property": "relaxed structure and formation energy", "method": {"name": "r²SCAN", "program": "dft", "known_error": "On alloys and other crystals with few anions or none in our tests, it missed measured formation enthalpies by 0.05 eV per atom and volumes by 1.5% on average. Its competing phases and elements may have used any of our builds. Put on one zero, their energies agreed within 0.13 meV per atom in nine of ten, but about one magnetic run in fifty ended in another state."}, "notes": ["A learned potential took the relaxation's first steps, and DFT finished it. No distortion of lower symmetry was looked for, except any that an order of spins or orbitals brings, so the crystal may be unstable against one.", "The values with spin–orbit coupling rest on a further run, with no atom moved. All the others leave it out.", "The hull is built from a list of measured and predicted phases of these elements, in the same method. Most of those were relaxed by a learned potential and then loosely by DFT, which in a few left the potential's cell as it was.", "In our tests the cohesive energies of 22 transition metals missed by 0.4 eV per atom on average, and a compound carries its elements' errors in proportion.", "The states at the Fermi level are averaged over about 0.1 eV.", "A label such as Ca1 counts that element's sites, in the structure's order.", "The formation energy is relative to fcc Ca, fcc Au and black P (measured enthalpies usually start from red P or else from white P, which lies higher).", "Our list of phases has no other structure of this formula, so none was compared."], "values": {"formation_energy_eV_per_atom": -0.895, "energy_above_hull_meV_per_atom": 49, "cohesive_energy_eV_per_atom": 3.65, "band_gap_eV": 0.0, "states_at_fermi_level_per_eV_per_atom": 0.41, "unenhanced_sommerfeld_coefficient_mJ_per_K2_per_mol_of_atoms": 0.97, "density_g_per_cm3": 7.51, "volume_Å3_per_atom": 23.16, "magnetic_order": "none", "formation_energy_with_spin_orbit_eV_per_atom": -0.894, "band_gap_with_spin_orbit_eV": 0.0, "states_at_fermi_level_with_spin_orbit_per_eV_per_atom": 0.43, "dimensions_of_bonding": 3, "is_polar": false, "nearest_neighbours_Å": {"Ca–Au": 3.02, "Ca–P": 3.03}, "neighbours": {"Ca1": "2 P at 3.04 Å, 6 Au (2 at 3.14, 2 at 3.16 and 2 at 3.30 Å) and 5 Ca (1 at 3.43 and 4 at 3.52 Å)", "Ca2": "7 Au at 3.02 to 3.19 Å, 1 P at 3.03 Å and 3 Ca (1 at 3.50 and 2 at 3.52 Å)", "Au1": "8 Ca (4 at 3.09 and 4 at 3.14 Å) and 4 Au at 3.57 Å", "Au2": "8 Ca (4 at 3.12, 2 at 3.16 and 2 at 3.19 Å) and 6 Au (2 at 3.42, 2 at 3.57 and 2 at 3.62 Å)", "Au3": "8 Ca (2 at 3.02, 4 at 3.08 and 2 at 3.30 Å) and 4 Au (2 at 3.42 and 2 at 3.62 Å)", "P": "8 Ca (4 at 3.03 and 4 at 3.04 Å) [PCa₈ cube]"}, "lowest_mixture_of_other_formulas": [{"formula": "CaAu", "space_group": "P2_1/m", "share_of_atoms": 0.556, "formation_energy_eV_per_atom": -0.853, "structure_is_by_analogy": true}, {"formula": "Ca7Au10", "space_group": "Cmce", "share_of_atoms": 0.236, "formation_energy_eV_per_atom": -0.817, "structure_is_by_analogy": true}, {"formula": "Ca3P2", "space_group": "C2/m", "share_of_atoms": 0.208, "formation_energy_eV_per_atom": -1.334, "structure_is_from": "OQMD"}], "energy_above_that_mixture_meV_per_atom": 49}, "structure": {"cell": {"a": 5.02, "b": 7.21, "c": 15.359}, "sites": [["Ca", "4g", 0, 0.2621, 0], ["Ca", "8l", 0, 0.2425, 0.3389], ["Au", "2b", 0, 0.5, 0.5], ["Au", "4i", 0, 0, 0.1652], ["Au", "4j", 0.5, 0, 0.3165], ["P", "2c", 0.5, 0.5, 0]], "relaxed_in": "r²SCAN", "before_relaxation": {"source": "a guess, made by putting other elements into a known structure and scaling its cell", "space_group": "Immm", "cell": {"a": 5.078, "b": 7.257, "c": 15.434}, "sites": [["Ca", "4g", 0, 0.2573, 0], ["Ca", "8l", 0, 0.2457, 0.3362], ["Au", "2b", 0, 0.5, 0.5], ["Au", "4i", 0, 0, 0.165], ["Au", "4j", 0.5, 0, 0.3219], ["P", "2c", 0.5, 0.5, 0]]}}, "notes_on_the_results": {"notes": ["No lower state came from starting with parallel spins."]}, "run_times": {"relaxation_and_ground_state": ["The learned potential PET-MAD, first guess at the structure, which DFT may not use (12 atoms): 8 s on 4 vCPUs (AMD EPYC).", "r²SCAN single point, 4 runs (12 atoms): from 15 s (135 k-points, light settings) to 32 s (48 k-points, spin-polarised) on 4 vCPUs (Intel Xeon), summing to 1.7 min.", "r²SCAN single point (12 atoms, 320 k-points): 6 s on 16 vCPUs (AMD EPYC).", "r²SCAN relaxation (12 atoms, 135 k-points, 5 steps): 12 s on 16 vCPUs (Intel Xeon).", "r²SCAN single point with band energies (12 atoms, 160 k-points, bands at 162 k-points): 29 s on 16 vCPUs (Intel Xeon).", "r²SCAN single point with density of states (12 atoms, 72 k-points, 576-point k-mesh for the density of states): 9 s on 16 vCPUs (Intel Xeon).", "r²SCAN+SOC single point with density of states (12 atoms, 72 k-points, 576-point k-mesh for the density of states): 70 s on 16 vCPUs (Intel Xeon).", "Together these used 41 vCPU-minutes."]}}